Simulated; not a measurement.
{"formula": "Cs2CeU2Se6", "space_group": "C2/m", "property": "band gap", "method": {"name": "HSE06, without phonons or spin–orbit coupling", "program": "dft", "known_error": "We have no test on such magnets, and in our tests on four magnetic dioxides of actinides HSE06 missed the measured gap by 0.3 eV on average."}, "notes": ["The least direct gap is taken within one spin.", "Spin–orbit coupling, which is left out, splits a partly filled f shell, and may change this gap markedly.", "Coordinates of k are in the reciprocal axes of the conventional cell.", "The remaining notes are on the crystal's structure and ground state.", "r²SCAN leaves the 4f electron of trivalent Ce at the Fermi level, which can make an insulator a metal. A partly filled 4f shell has several states in r²SCAN, and a calculation can end in one that is up to 0.1 eV per atom above the lowest.", "A partly filled 5f shell has several states in r²SCAN, and a calculation can end in one that is up to 0.1 eV per atom above the lowest, with another gap and another ranking of the magnetic orders.", "The ground state's moments on uranium are the spins alone, without the orbital moments that spin–orbit coupling brings. The real moments on uranium, and their order, may be quite different, or they may vanish.", "r²SCAN puts the filled 5f levels of uranium too high and the empty ones too low, so the real gap may be much wider than r²SCAN's.", "r²SCAN+rVV10 can choose the wrong magnetic order, or give one to a crystal that really has none."], "caution": "The crystal's structure or ground state is in some doubt; see the notes after the results.", "structure": {"cell": {"a": 7.442, "b": 12.825, "c": 8.781, "beta": 106.1}, "sites": [["Cs", "4g", 0, 0.1644, 0], ["Ce", "2c", 0, 0, 0.5], ["U", "4h", 0, 0.3337, 0.5], ["Se", "4i", 0.2822, 0, 0.3151], ["Se", "8j", 0.2294, 0.1719, 0.6859]], "relaxed_in": "r²SCAN+rVV10", "starting_structure": "a calculated one from the Alexandria database"}, "values": {"band_gap_eV": 0.58, "gap_type": "indirect", "valence_top_at": "zone-boundary point k = (0, 1, 0)", "conduction_bottom_at": "zone-boundary point k = (0.5, 0.5, 0)", "least_direct_gap_eV": 0.66, "least_direct_gap_at": "zone-boundary point k = (0.5, 0.5, 0)", "band_gap_with_spin_orbit_eV": null}, "ground_state": {"method": "r²SCAN+rVV10", "program": "dft", "energy_above_hull_meV_per_atom": 5, "band_gap_eV": 0.11, "band_gap_with_spin_orbit_eV": 0.12, "magnetic_order": "ferromagnetic", "kind_of_order_is_decided_in_this_method": false}, "notes_on_the_results": {"notes": ["Both edges belong to the majority spin.", "HSE06 with spin–orbit coupling isn't set up here for magnets. The change that the coupling makes in r²SCAN+rVV10 would leave a gap of 0.58 eV, but what it does to this partly filled shell there needn't hold in HSE06.", "The remaining notes are on the crystal's structure and ground state.", "The magnetic order is undecided, since an order that lay near or below parallel spins in rougher runs has no final run on this structure."]}, "run_times": {"this_property": ["HSE06 single point with band energies, with its SCF unconverged, 2 runs (11 atoms, 3×3×3 k-mesh, bands at 9 k-points, spin-polarised): 2.9 to 5.2 min each on 16 vCPUs (Intel Xeon).", "PBEsol+U single point, 2 runs (11 atoms, 8 k-points, spin-polarised): 27 s to 8.9 min each on 4 vCPUs (Intel Xeon).", "PBEsol+U search for the lowest filling of the orbitals (11 atoms, 8 k-points, spin-polarised, light settings): 8.1 min on 4 vCPUs (Intel Xeon).", "HSE06 single point with band energies, 2 runs (11 atoms, 3×3×3 k-mesh, spin-polarised): 70 min (bands at 8 k-points) and 92 min (bands at 9 k-points) on 16 vCPUs (Intel Xeon).", "Together these used 46 vCPU-hours."]}}